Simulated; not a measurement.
{"formula": "HoRh3B", "space_group": "Pm-3m", "property": "magnetic moments under pressure", "method": {"name": "r²SCAN, from cells of slightly less and more volume with the shape and atoms relaxed, at 0 K", "program": "our DFT code", "known_error": "In our tests of r²SCAN on three strongly magnetic metals, the net moment's fall with pressure was within 12% of the measured one in two of them, but three times too small in YFe₂, and in 29 crystals whose d ln m/d ln V was 1 or more, another meta-GGA found no magnetic order in half, and typically differed by a factor of two in the rest; none of those tests used our PAW files with 4f in the core."}, "notes": ["The remaining notes are on the crystal's structure and ground state.", "Ho is calculated as trivalent, with its 4f electrons held in the core, so their moment and levels are left out. Its PAW file is pslibrary's, regenerated with an added f projector that was set by agreement with VASP."], "caution": "The crystal's structure or ground state is in some doubt; see the notes after the results.", "values": {"log_moment_slope_with_log_volume": 6.9, "hydrostatic_bulk_modulus_GPa": 200}, "structure": {"cell": {"a": 4.159}, "sites": [["Ho", "1a", 0, 0, 0], ["Rh", "3c", 0, 0.5, 0.5], ["B", "1b", 0.5, 0.5, 0.5]], "relaxed_in": "r²SCAN", "starting_structure": "a measured one from the Crystallography Open Database"}, "ground_state": {"method": "r²SCAN", "program": "our DFT code", "energy_above_hull_meV_per_atom": 0, "magnetic_order_without_4f_moments": "ferromagnetic", "kind_of_order_is_decided_in_this_method": false}, "notes_on_the_results": {"notes": ["With 2% less and more volume (steps of 0.02 in ln V), and the shape and atoms relaxed, in the same magnetic order, the pressure changes by +4.18 and −3.81 GPa, which is a bulk modulus of 200 GPa.", "The integral of the spin density's size, which is 0.14 μB per atom, changes by −13.99% when squeezed and by +13.59% when stretched, so d ln m/d ln V is 6.90. The net moment changes by −0.065 and +0.062 μB per formula unit.", "The remaining notes are on the crystal's structure and ground state.", "The magnetic order is undecided, since the lowest states are too close to rank with confidence. DFT often gives a metal weak moments, outside its 4f shells, that the real one lacks, so this one's may not be real."]}, "run_times": {"this_property": ["Our DFT code, r²SCAN relaxation in a fixed cell, 3 runs (5 atoms, 1,372 k-points, spin-polarised, 1 step): 7 to 8 s each on 16 vCPUs (AMD EPYC), summing to 22 s."]}}